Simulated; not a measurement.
{"formula": "Na3VS4", "space_group": "P-42_1c", "property": "Bader charges", "method": {"name": "r²SCAN, with Bader's analysis of the density", "program": "our DFT code", "known_error": "In our tests on over 100 crystals, our DFT code's and VASP's mean charges of an element differed by 0.01 e in the median, and by about 0.3 e at most, in perchlorates, where our DFT code's match a calculation with all the electrons."}, "notes": ["Sites are numbered by element in the order of the structure's list, and are given only where an element's atoms differ by 0.05 e or more.", "A Bader charge is not an oxidation state: in a salt it's usually smaller, and in an alloy it also counts how the atoms share the space.", "Our own script averages the atoms' charges, and gives any maximum of the density on a bond between two like atoms of a non-metal or metalloid to those atoms.", "The remaining notes are on the crystal's structure and ground state.", "The gap in r²SCAN is typically 20 to 30% too narrow, by our tests."], "caution": "The crystal's structure or ground state is in some doubt; see the notes after the results.", "structure": {"cell": {"a": 13.464, "c": 7.938}, "sites": [["Na", "4c", 0, 0, 0.2087], ["Na", "4d", 0, 0.5, 0.0774], ["Na", "8e", 0.0447, 0.2551, 0.355], ["Na", "8e", 0.2002, 0.7529, 0.0662], ["V", "8e", 0.0113, 0.7382, 0.781], ["S", "8e", 0.0091, 0.1867, 0.0146], ["S", "8e", 0.0798, 0.8384, 0.6053], ["S", "8e", 0.1084, 0.6129, 0.8207], ["S", "8e", 0.1289, 0.3107, 0.6784]], "relaxed_in": "r²SCAN", "starting_structure": "a measured one from the Crystallography Open Database"}, "values": {"mean_charges_e": {"Na": 0.87, "V": 1.62, "S": -1.06}, "charges_of_unlike_sites_e": {"S1": -1.02, "S2": -1.04, "S3": -1.1, "S4": -1.08}, "mean_basin_volumes_Å3": {"Na": 9.8, "V": 9.7, "S": 35.2}}, "ground_state": {"method": "r²SCAN", "program": "our DFT code", "energy_above_hull_meV_per_atom": 0, "magnetic_order": "none"}, "notes_on_the_results": {"notes": ["The remaining notes are on the crystal's structure and ground state.", "Learned potentials relaxed some other structures of this formula and put them higher, and DFT didn't calculate them, so one may still be lower."]}, "run_times": {"this_property": ["Our DFT code, r²SCAN single point with Bader charges (64 atoms, 45 k-points): 57 s on 16 vCPUs (Intel Xeon)."]}}